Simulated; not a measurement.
{"formula": "NbMnCo4", "space_group": "F-43m", "property": "magnetic moments under pressure", "method": {"name": "r²SCAN, from cells of slightly less and more volume with the shape and atoms relaxed, at 0 K", "program": "dft", "known_error": "In our tests of r²SCAN on three strongly magnetic metals, the net moment's fall with pressure was within 12% of the measured one in two of them, but three times too small in YFe₂, and in 29 crystals whose d ln m/d ln V was 1 or more, another meta-GGA found no magnetic order in half, and typically differed by a factor of two in the rest."}, "notes": ["The remaining notes are on the crystal's structure and ground state.", "r²SCAN puts the magnetic metals Cr, Fe and Co too low in energy beside many of their compounds, so one that has been made can seem unstable, most of all where that element is among its competing phases.", "r²SCAN can give a metal moments that are too large, or that the real one lacks, and can choose the wrong order."], "values": {"log_moment_slope_with_log_volume": 1.04, "hydrostatic_bulk_modulus_GPa": 185}, "structure": {"cell": {"a": 6.674}, "sites": [["Nb", "4a", 0, 0, 0], ["Mn", "4c", 0.25, 0.25, 0.25], ["Co", "16e", 0.6244, 0.6244, 0.6244]], "relaxed_in": "r²SCAN", "starting_structure": "a calculated one from the Open Quantum Materials Database"}, "ground_state": {"method": "r²SCAN", "program": "dft", "energy_above_hull_meV_per_atom": 21, "magnetic_order": "ferrimagnetic"}, "notes_on_the_results": {"notes": ["With 2% less and more volume (steps of 0.02 in ln V), and the shape and atoms relaxed, in the same magnetic order, the pressure changes by +3.85 and −3.56 GPa, which is a bulk modulus of 185 GPa.", "The integral of the spin density's size, which is 2.00 μB per atom, changes by −2.15% when squeezed and by +2.00% when stretched, so d ln m/d ln V is 1.04. The net moment changes by −0.194 and +0.172 μB per formula unit."]}, "run_times": {"this_property": ["r²SCAN relaxation in a fixed cell, 3 runs (6 atoms, 11×11×11 k-mesh, spin-polarised): from 11 s (2 steps) to 12 s (3 steps) on 16 vCPUs (AMD EPYC), summing to 35 s."]}}